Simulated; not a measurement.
{"formula": "LiCl", "space_group": "Fm-3m", "property": "the elastic constants, and the bulk, shear and Young's moduli", "method": {"name": "small strains, starting from the crystal as relaxed in r²SCAN", "program": "VASP 6.6.1", "run_in": "r²SCAN", "as_run": ["VASP strained the relaxed crystal, in r²SCAN."], "in_general": "The cell is strained slightly along each independent direction, its atoms are relaxed, and the elastic constants are read from the stresses, in the ground state's own method and magnetic order. The moduli are Hill's means for a dense polycrystal at 0 K. They say how a perfect crystal gives at first, and nothing of when it yields or breaks. Our DFT code, VASP or ABINIT gives the forces and stresses, and our own scripts fit the constants to them. Outside our DFT code they also relax the atoms, and they correct VASP's stress for its cutoff."}, "notes": ["VASP strained the relaxed crystal, in r²SCAN."], "structure": {"cell": {"a": 5.118}, "sites": [["Li", "4a", 0, 0, 0], ["Cl", "4b", 0.5, 0.5, 0.5]], "relaxed_in": "r²SCAN", "starting_structure": "a measured one from the Crystallography Open Database"}, "values": {"bulk_modulus_in_GPa": 36, "shear_modulus_in_GPa": 24, "Young's_modulus_in_GPa": 59}, "notes_on_the_results": {"notes": ["Elastic constants in GPa (atoms relaxed under strains of about 1%): C₁₁ = 63.3, C₁₂ = 22.2, C₄₄ = 27.0.", "A polycrystal, by Hill's mean: bulk modulus 35.9 GPa, shear modulus 24.2 GPa, Young's modulus 59.3 GPa, Poisson's ratio 0.23."]}, "run_times": {"this_calculation": ["The learned potential PET-OMat, finite-difference Hessian to precondition DFT's relaxation, 2 runs (2 atoms): 1 s each on 4 vCPUs (AMD EPYC).", "VASP, r²SCAN relaxation in a fixed cell for the elastic constants, 2 runs (2 atoms, 8×8×8 k-mesh, 1 step): 22 to 25 s each on 4 vCPUs (AMD EPYC).", "Together these used 3.3 vCPU-minutes."]}}